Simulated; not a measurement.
{"formula": "HfTi4Nb", "space_group": "P2_1/m", "property": "electric field gradients and quadrupole couplings", "method": {"name": "r²SCAN", "program": "dft", "known_error": "In our tests on 74 crystals, none a known magnet or with a U, 83 quadrupole couplings lay typically 10% from the measured ones, but small ones can be far off, and in four salts with nearly degenerate d orbitals Fe's Mössbauer splittings were mostly 1.6 to 3 times too large."}, "notes": ["The gradients are for atoms at rest. Vzz is the tensor's principal value of largest size. A coupling is the size of eQVzz/h, for the isotope's tabulated quadrupole moment Q (Stone, IAEA, INDC(NDS)-0833, 2021). A site's number counts its element's sites in the structure's order.", "Spin–orbit coupling is left out, which can move the gradients at and beside Hf. In our tests it moved some heavy elements' by next to nothing, and Bi's in Bi₂Se₃ by over half.", "The gradients are those of the magnetic state, whose order, uneven filling of the orbitals or slight distortion can give a site a gradient or an asymmetry that the structure's symmetry forbids. Where it makes a site's atoms differ, the largest is given. An NQR line leaves out the hyperfine field of that order, which would split it.", "The remaining notes are on the crystal's structure and ground state.", "r²SCAN can give a metal moments that are too large, or that the real one lacks, and can choose the wrong order."], "caution": "Some of these results are doubtful; see the notes after them.", "values": {"sites": {"Hf": {"Vzz_1e21_V_per_m2": -6.0, "asymmetry": 0.18, "isotope": "177Hf", "quadrupole_coupling_size_MHz": 489, "highest_NQR_line_MHz": 104}, "Ti1": {"Vzz_1e21_V_per_m2": 1.24, "asymmetry": 0.77, "isotope": "49Ti", "quadrupole_coupling_size_MHz": 7.42, "highest_NQR_line_MHz": 1.49}, "Ti2": {"Vzz_1e21_V_per_m2": -0.69, "asymmetry": 0.84, "isotope": "49Ti", "quadrupole_coupling_size_MHz": 4.12, "highest_NQR_line_MHz": 0.816}, "Ti3": {"Vzz_1e21_V_per_m2": 1.09, "asymmetry": 0.85, "isotope": "49Ti", "quadrupole_coupling_size_MHz": 6.5, "highest_NQR_line_MHz": 1.28}, "Ti4": {"Vzz_1e21_V_per_m2": 0.78, "asymmetry": 0.66, "isotope": "49Ti", "quadrupole_coupling_size_MHz": 4.68, "highest_NQR_line_MHz": 0.956}, "Nb": {"Vzz_1e21_V_per_m2": 4.95, "asymmetry": 0.35, "Vzz_axis": "along c", "isotope": "93Nb", "quadrupole_coupling_size_MHz": 38.3, "highest_NQR_line_MHz": 6.32}}}, "structure": {"cell": {"a": 7.522, "b": 3.303, "c": 9.365, "beta": 107.18}, "sites": [["Hf", "2e", 0.1833, 0.25, 0.0525], ["Ti", "2e", 0.4651, 0.25, 0.8711], ["Ti", "2e", 0.513, 0.25, 0.3762], ["Ti", "2e", 0.81, 0.25, 0.6814], ["Ti", "2e", 0.8605, 0.25, 0.2206], ["Nb", "2e", 0.1622, 0.25, 0.5452]], "relaxed_in": "r²SCAN", "starting_structure": "a calculated one from the Alexandria database"}, "ground_state": {"method": "r²SCAN", "program": "dft", "energy_above_hull_meV_per_atom": 82, "magnetic_order": "antiferromagnetic"}, "notes_on_the_results": {"notes": ["By Löwdin's projections, Nb's d orbitals hold 4.61 electrons, and dxy + dx²−y² − (dxz + dyz)/2 − dz² is −0.02, with z along the axis of Vzz. These counts move charge from anions to cations, so they compare only between sites with like neighbours, and to about 0.03 electron. A positive imbalance makes Vzz more positive, but uneven p orbitals, which aren't counted, often outweigh it.", "At Hf, Ti1, Ti2, Ti3 and Ti4, a coarser mesh of k-points may change the gradient by up to a quarter, or by 0.04 × 10²¹ V/m² where it is small.", "Where the asymmetry is near 1, Vzz's sign and axis say little.", "The remaining notes are on the crystal's structure and ground state.", "In its magnetic order, a distortion strains the crystal by up to 0.3% and shifts atoms by up to 0.04 Å, which is averaged out in the structure that is given."]}, "run_times": {"this_property": ["r²SCAN single point with electric field gradients, 2 runs (24 atoms, spin-polarised): 3.5 min (216 k-points) and 34 min (432 k-points) on 16 vCPUs (Intel Xeon).", "r²SCAN single point (24 atoms, 216 k-points, spin-polarised): 3.5 min on 16 vCPUs (Intel Xeon).", "Together these used 11 vCPU-hours."]}}